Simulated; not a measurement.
{"formula": "PdAuAl4", "space_group": "P4/mmm", "property": "relaxed structure and formation energy", "method": {"name": "r²SCAN", "program": "our DFT code", "known_error": "On alloys and other crystals with few anions or none in our tests, it missed measured formation enthalpies by 0.05 eV per atom and volumes by 1.5% on average. Its competing phases and elements may have used any of our builds. Put on one zero, their energies agreed within 0.13 meV per atom in nine of ten, but about one magnetic run in fifty ended in another state."}, "notes": ["A learned potential took the relaxation's first steps, and DFT finished it. No distortion of lower symmetry was looked for, except any that an order of spins or orbitals brings, so the crystal may be unstable against one.", "The values with spin–orbit coupling rest on a further run, with no atom moved. All the others leave it out. In our tests on six compounds, our DFT code and VASP differed by 0.01 eV per atom on average in the coupling's effect on the formation energy.", "The hull is built from a list of measured and predicted phases of these elements, in the same method. Most of those were relaxed by a learned potential and then loosely by DFT, which in a few left the potential's cell as it was.", "In our tests the cohesive energies of 22 transition metals missed by 0.4 eV per atom on average, and a compound carries its elements' errors in proportion.", "The states at the Fermi level are averaged over about 0.1 eV.", "The formation energy is relative to fcc Pd (ferromagnetic in r²SCAN, unlike the real metal; the moments lower that metal by about 10 meV per Pd atom), fcc Au and fcc Al.", "Our list of phases has no other structure of this formula, so none was compared."], "values": {"formation_energy_eV_per_atom": -0.565, "energy_above_hull_meV_per_atom": 12, "cohesive_energy_eV_per_atom": 4.21, "band_gap_eV": 0.0, "states_at_fermi_level_per_eV_per_atom": 0.35, "unenhanced_sommerfeld_coefficient_mJ_per_K2_per_mol_of_atoms": 0.82, "density_g_per_cm3": 6.45, "volume_Å3_per_atom": 17.65, "magnetic_order": "none", "formation_energy_with_spin_orbit_eV_per_atom": -0.587, "band_gap_with_spin_orbit_eV": 0.0, "states_at_fermi_level_with_spin_orbit_per_eV_per_atom": 0.35, "dimensions_of_bonding": 3, "is_polar": false, "nearest_neighbours_Å": {"Pd–Al": 2.55, "Au–Al": 2.61}, "neighbours": {"Pd": "8 Al at 2.55 Å [cube]", "Au": "8 Al at 2.61 Å [cube]", "Al": "2 Pd at 2.55 Å, 2 Au at 2.61 Å and 6 Al (1 at 2.88, 4 at 2.98 and 1 at 3.09 Å)"}, "lowest_mixture_of_other_formulas": [{"formula": "AuAl2", "space_group": "Fm-3m", "share_of_atoms": 0.5, "formation_energy_eV_per_atom": -0.483, "structure_is_from": "the Materials Project"}, {"formula": "Pd8Al21", "space_group": "I4_1/a", "share_of_atoms": 0.269, "formation_energy_eV_per_atom": -0.556, "structure_is_from": "the Materials Project"}, {"formula": "Pd2Al3", "space_group": "P-3m1", "share_of_atoms": 0.232, "formation_energy_eV_per_atom": -0.804, "structure_is_from": "the Materials Project"}], "energy_above_that_mixture_meV_per_atom": 12}, "structure": {"cell": {"a": 4.211, "c": 5.973}, "sites": [["Pd", "1a", 0, 0, 0], ["Au", "1d", 0.5, 0.5, 0.5], ["Al", "4i", 0, 0.5, 0.2411]], "relaxed_in": "r²SCAN", "before_relaxation": {"source": "a calculated one from the Alexandria database", "space_group": "P4/mmm", "cell": {"a": 4.225, "c": 6.059}, "sites": [["Pd", "1a", 0, 0, 0], ["Au", "1d", 0.5, 0.5, 0.5], ["Al", "4i", 0, 0.5, 0.2411]]}}, "notes_on_the_results": {"notes": ["The relaxed crystal is itself among the listed phases, one from Alexandria.", "No lower state came from starting with parallel spins."]}, "run_times": {"relaxation_and_ground_state": ["The learned potential PET-MAD, first guess at the structure, which DFT may not use (6 atoms): 8 s on 4 vCPUs (AMD EPYC).", "Our DFT code, r²SCAN single point, 5 runs (6 atoms): from 3 s (294 k-points, light settings) to 9 s (294 k-points, spin-polarised, light settings) on 4 vCPUs (AMD EPYC), summing to 30 s.", "Our DFT code, r²SCAN relaxation (6 atoms, 392 k-points, 5 steps): 9 s on 4 vCPUs (AMD EPYC).", "Our DFT code, r²SCAN relaxation (6 atoms, 810 k-points, 6 steps): 8 s on 16 vCPUs (AMD EPYC).", "Our DFT code, r²SCAN single point with band energies (6 atoms, 400 k-points, bands at 207 k-points): 6 s on 4 vCPUs (AMD EPYC).", "Our DFT code, r²SCAN single point with density of states (6 atoms, 245 k-points, 1,960-point k-mesh for the density of states): 9 s on 4 vCPUs (AMD EPYC).", "Our DFT code, r²SCAN+SOC single point with density of states (6 atoms, 245 k-points, 1,960-point k-mesh for the density of states): 12 s on 16 vCPUs (AMD EPYC).", "Together these used 9.5 vCPU-minutes."]}}